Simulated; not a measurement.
{"formula": "LaPdPtSb2", "space_group": "P4/nmm", "property": "electric field gradients and quadrupole couplings", "method": {"name": "r²SCAN", "program": "our DFT code", "known_error": "These runs use's own PAW data, which differ from the ground state's."}, "notes": ["The gradients are for atoms at rest. Vzz is the tensor's principal value of largest size. A coupling is the size of eQVzz/h, for the isotope's tabulated quadrupole moment Q (Stone, IAEA, INDC(NDS)-0833, 2021). A site's number counts its element's sites in the structure's order.", "Spin–orbit coupling is left out, which can move the gradients at and beside Pt and Sb. In our tests it moved some heavy elements' by next to nothing, and Bi's in Bi₂Se₃ by over half.", "We haven't compared a gradient at Pt with measurement, so the known error doesn't cover it."], "caution": "Some of these results are doubtful; see the notes after them.", "values": {"sites": {"La": {"Vzz_1e21_V_per_m2": 1.59, "asymmetry": 0.0, "isotope": "139La", "quadrupole_coupling_size_MHz": 7.92, "highest_NQR_line_MHz": 1.7}, "Pd": {"Vzz_1e21_V_per_m2": -1.56, "asymmetry": 0.0, "isotope": "105Pd", "quadrupole_coupling_size_MHz": 24.9, "highest_NQR_line_MHz": 7.46}, "Pt": {"Vzz_1e21_V_per_m2": -5.63, "asymmetry": 0.0, "Vzz_axis": "along c (towards a neighbouring Sb)"}, "Sb1": {"Vzz_1e21_V_per_m2": -13.6, "asymmetry": 0.0, "isotope": "121Sb", "quadrupole_coupling_size_MHz": 178, "highest_NQR_line_MHz": 53.5}, "Sb2": {"Vzz_1e21_V_per_m2": 3.65, "asymmetry": 0.0, "isotope": "121Sb", "quadrupole_coupling_size_MHz": 47.9, "highest_NQR_line_MHz": 14.4}}}, "structure": {"origin_choice": 2, "cell": {"a": 4.684, "c": 10.493}, "sites": [["La", "2c", 0.25, 0.25, 0.2408], ["Pd", "2a", 0.75, 0.25, 0], ["Pt", "2c", 0.25, 0.25, 0.623], ["Sb", "2b", 0.75, 0.25, 0.5], ["Sb", "2c", 0.25, 0.25, 0.8724]], "relaxed_in": "r²SCAN", "starting_structure": "a guess, made by putting other elements into another crystal's structure, and relaxing or resizing it with learned potentials"}, "ground_state": {"method": "r²SCAN", "program": "our DFT code", "energy_above_hull_meV_per_atom": 3, "magnetic_order": "none"}, "notes_on_the_results": {"notes": ["By Löwdin's projections in our DFT code, Pt's d orbitals hold 9.07 electrons, and dxy + dx²−y² − (dxz + dyz)/2 − dz² is −0.01, with z along the axis of Vzz. These counts move charge from anions to cations, so they compare only between sites with like neighbours, and to about 0.03 electron. A positive imbalance makes Vzz more positive, but uneven p orbitals, which aren't counted, often outweigh it.", "The gradient at Pd and Pt is what is left of large parts that cancel. In our repeats of gradients over 0.3 × 10²¹ V/m² that passed our other checks, our DFT code's and VASP's sizes differed by over a quarter at 3 of 36 sites of Pd.", "At La, Pd, Sb1 and Sb2, a coarser mesh of k-points may change the gradient by up to a quarter, or by 0.04 × 10²¹ V/m² where it is small."]}, "run_times": {"this_property": ["Our DFT code, r²SCAN single point with electric field gradients (10 atoms, 1,690 k-points): 3.2 min on 4 vCPUs (Intel Xeon).", "Our DFT code, r²SCAN single point with electric field gradients on a coarser k-mesh as a check (10 atoms, 784 k-points): 95 s on 4 vCPUs (Intel Xeon).", "Our DFT code, r²SCAN single point (10 atoms, 384 k-points): 26 s on 4 vCPUs (AMD EPYC).", "Together these used 21 vCPU-minutes."]}}